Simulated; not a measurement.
{"formula": "Sr5Ca2Sn3N2", "space_group": "Cmmm", "property": "plasma frequency and Fermi velocity", "method": {"name": "r²SCAN", "program": "The DFT code and BoltzTraP2 26.3.1", "known_error": "In our tests on 28 metals, its plasma frequencies missed the measured ones by 13% in the median and were mostly too high, most of all in the magnets Fe and FeSn, at 1.7 and 2.6 times the measured."}, "notes": ["BoltzTraP2 interpolated the bands from 797 irreducible k-points. The sums over the Fermi surface are at 300 K, without spin–orbit coupling. The plasma frequency is Drude's, unscreened. All electrons are taken to have one mean free path λ, which isn't calculated. Correlations that make electrons heavier are left out."], "values": {"plasma_frequency_eV": 1.63, "rms_fermi_velocity_1e5_m_per_s": 3.84, "resistivity_times_mean_free_path_1e-16_ohm_m2": 79.8, "lowest_plasma_frequency_eV": 0.57, "highest_plasma_frequency_eV": 2.26, "resistivity_times_mean_free_path_along_best_axis_1e-16_ohm_m2": 42.6, "resistivity_times_mean_free_path_along_worst_axis_1e-16_ohm_m2": 405}, "structure": {"cell": {"a": 5.161, "b": 24.661, "c": 5.222}, "sites": [["Sr", "2a", 0, 0, 0], ["Sr", "4i", 0, 0.3985, 0], ["Sr", "4j", 0, 0.1014, 0.5], ["Ca", "4i", 0, 0.201, 0], ["Sn", "2c", 0.5, 0, 0.5], ["Sn", "4j", 0, 0.2877, 0.5], ["N", "4i", 0, 0.1102, 0]], "relaxed_in": "r²SCAN", "starting_structure": "a calculated one from the Open Quantum Materials Database"}, "ground_state": {"method": "r²SCAN", "program": "dft", "energy_above_hull_meV_per_atom": 14, "magnetic_order": "none"}, "notes_on_the_results": {"notes": ["The plasma frequency is 2.26 eV along a, 1.60 along c and 0.57 along b, with a root mean square of 1.63. On their own k-mesh, these sums have 0.19 states per eV and atom at the Fermi level.", "The resistivity times λ is 42.6 × 10⁻¹⁶ Ω m² along a, 85.9 along c and 405 along b, with a harmonic mean of 79.8.", "The remaining notes are on the crystal's structure and ground state.", "Another structure of this formula, one from OQMD in space group Cmmm too but with its atoms arranged differently, lies 9 meV per atom below the crystal."]}, "run_times": {"this_property": ["r²SCAN single point with band energies, 7 runs (12 atoms, 160 k-points): from 19 s (bands at 60 k-points) to 1.7 min (bands at 797 k-points) on 16 vCPUs (Intel Xeon), summing to 5.0 min.", "BoltzTraP2, band interpolation and Boltzmann transport, 4 runs (12 atoms, 5 bands): from 2 s (60 irreducible k-points) to 5 s (797 irreducible k-points) on 4 vCPUs (Intel Xeon), summing to 13 s.", "Together these used 81 vCPU-minutes."]}}